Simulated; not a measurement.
{"formula": "Hf3V8Mo", "space_group": "P3m1", "property": "plasma frequency and Fermi velocity", "method": {"name": "r²SCAN", "program": "The DFT code and BoltzTraP2 26.3.1", "known_error": "In our tests on 28 metals, its plasma frequencies missed the measured ones by 13% in the median and were mostly too high, most of all in the magnets Fe and FeSn, at 1.7 and 2.6 times the measured."}, "notes": ["BoltzTraP2 interpolated the bands from 2604 irreducible k-points. The sums over the Fermi surface are at 300 K, without spin–orbit coupling. The plasma frequency is Drude's, unscreened. All electrons are taken to have one mean free path λ, which isn't calculated. Correlations that make electrons heavier are left out."], "values": {"plasma_frequency_eV": 2.43, "rms_fermi_velocity_1e5_m_per_s": 1.48, "resistivity_times_mean_free_path_1e-16_ohm_m2": 13.5, "lowest_plasma_frequency_eV": 2.25, "highest_plasma_frequency_eV": 2.51, "resistivity_times_mean_free_path_along_best_axis_1e-16_ohm_m2": 12.6, "resistivity_times_mean_free_path_along_worst_axis_1e-16_ohm_m2": 15.8}, "structure": {"cell": {"a": 5.132, "c": 8.187}, "sites": [["Hf", "1a", 0, 0, 0], ["Hf", "1a", 0, 0, 0.3783], ["Hf", "1b", "1/3", "2/3", 0.5099], ["V", "1c", "2/3", "1/3", 0.441], ["V", "1c", "2/3", "1/3", 0.9388], ["V", "3d", 0.4965, 0.5035, 0.1835], ["V", "3d", 0.8359, 0.1641, 0.6958], ["Mo", "1b", "1/3", "2/3", 0.8811]], "relaxed_in": "r²SCAN", "starting_structure": "a calculated one from the Alexandria database"}, "ground_state": {"method": "r²SCAN", "program": "dft", "energy_above_hull_meV_per_atom": 52, "magnetic_order": "none"}, "notes_on_the_results": {"notes": ["The plasma frequency is 2.51 eV in the ab plane and 2.25 along c, with a root mean square of 2.43. On their own k-mesh, these sums have 1.59 states per eV and atom at the Fermi level.", "The resistivity times λ is 12.6 × 10⁻¹⁶ Ω m² in the ab plane and 15.8 along c, with a harmonic mean of 13.5."]}, "run_times": {"this_property": ["r²SCAN single point with band energies (12 atoms, 288 k-points, bands at 54 k-points): 38 s on 4 vCPUs (AMD EPYC).", "r²SCAN single point with band energies, 10 runs (12 atoms, 288 k-points): from 19 s (bands at 147 k-points) to 81 s (bands at 868 k-points) on 16 vCPUs (AMD EPYC), summing to 8.3 min.", "BoltzTraP2, band interpolation and Boltzmann transport, 5 runs (12 atoms): from 5 s (11 bands, 54 irreducible k-points) to 52 s (12 bands, 2,604 irreducible k-points) on 4 vCPUs (AMD EPYC), summing to 79 s.", "Together these used 2.3 vCPU-hours."]}}